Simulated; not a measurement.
{"reaction": "[Cd(C₃H₃O₄)(H₂O)₅]⁺ + H₂O ⇌ [Cd(C₃H₂O₄)(H₂O)₆] + H⁺", "what": "Loss of a proton from Cd(II) with 1 × malonate, at a net charge of +1", "ligand": {"name": "malonate", "as_a_neutral_molecule": "C₃H₄O₄", "SMILES_without_its_movable_protons,_and_with_its_donors_numbered": "[O-:1]C(=[O:2])CC([O-:3])=[O:4]"}, "about": "An equilibrium in water at 25 °C and infinite dilution, of the sort that decides what wet etches, cleans and polishes dissolve and keep in solution. A complex here has one central atom, and is given in its lowest form found, with whatever number of bound waters that has. Ions and ligands are crossed to fill series, so many of these species would really precipitate, polymerise or react further, or form too slowly to be seen, and none of that is considered.", "series": ["Loss of a proton from M(II) with 1 × malonate, at a net charge of +1", "Loss of a proton from Cd(II) with 1 × L, at a net charge of +1", "Loss of a proton from Cd(II) with n × malonate, at a net charge of +3 − 2n", "Loss of a proton from Cd(II) with 1 × malonate, at a net charge of q"], "method": {"solvent": "There are two models of the water, both inside a continuum. The fuller one gives each solute 12 explicit outer waters, beyond any that are bound to its centre. The other has no outer waters. The continuum has no hydrogen bonds, and hydrates small or highly charged ions too weakly, so without outer waters a reaction that neutralises charge is often too favourable by many powers of ten.", "structures": "The learned potential OrbMol-v2, with a cheap continuum and corrections from DFT, searched the number of bound waters, the donors, the protons' places, the shape and the conformation. The lowest forms were then relaxed in B3LYP-D4 by PySCF, in C-PCM water with SMD's radii, with def2-SVP on H to F, def2-TZVP on heavier atoms (less the main groups' f functions), and diffuse functions on N, chalcogens and halogens. They were ranked by their free energy in ωB97M-V, the main method, less 8 kJ/mol for each bound water, which is our estimate of its gain from outer waters. The lowest was given outer waters, as were any close second and any likely form with one or two more bound waters, which may last only among outer ones. The lowest of those was then taken, by that method and the potential's vibrations, or by DFT's own where those were in doubt. It's used in every method. The model with no outer waters uses the form from which that cluster was begun, which needn't be its own lowest. Except under its clusters, a species is described below as it is with no outer waters.", "outer_waters": "The learned potential searched about 250 arrangements of the outer waters on that form, and B3LYP-D4 relaxed the whole of the likeliest cluster in which the solute keeps its protons and ligands. Its vibrations are from one-sided differences of DFT's forces, less the potential's estimate of their anharmonic error. A solute X has the chemical potential of X(H₂O)₁₂, less that of (H₂O)₁₂ at a twelfth of the liquid's concentration. One minimum so stands for the liquid's many arrangements. Bound waters may come off as it relaxes, which leaves more than 12 outer ones, and those further ones are subtracted at water's own chemical potential. The solute's conformation isn't searched again among the waters, so it may keep an inner hydrogen bond that they would really open. A free ligand, or an ion with only water's ligands, usually has the mean of two or three independent searches. Any CCSD(T) value with outer waters is ωB97M-V's, plus what CCSD(T) changes in the reaction without them, in which each proton is for this counted as H₃O⁺ less H₂O. There is none if a species has another form among the waters.", "free_energies": "All methods share the terms for nuclear motion: a rigid rotor with B3LYP-D4's unscaled harmonic vibrations, from differences of its forces, with Grimme's free-rotor entropy for modes under about 100 cm⁻¹. Small imaginary wavenumbers, which waters' nearly free turns often give, count as real. The terms include the spin's multiplicity and the symmetry number, which for a complex and its clusters is that of its donors on the nearest ideal polyhedron, halved if it's chiral and its ligand isn't. A linear complex has the whole molecule's, if that is larger. Other forms, conformers and orbital degeneracy aren't counted. Solutes are at 1 mol/L, and water is the pure liquid.", "energies": "Final energies are single points by PySCF, in the def2-TZVPD basis with density fitting, in SMD's continuum of water at 25 °C, with SMD18's radii for Br and I and at least 2 Å for each metal. Elements past Kr have def2's scalar-relativistic core potentials, and there is no other relativity, no spin–orbit coupling and no counterpoise correction. The second continuum is C-PCM, with 1.2 times the van der Waals radii (1.32 Å for H, and at least 2.4 Å for metals) and no surface tensions. The values in a vacuum are on the same structures. There most ions with two or more negative charges don't bind their last electrons, which only the basis holds in.", "water": "With outer waters, a water molecule's chemical potential is the step from (H₂O)₁₂ to (H₂O)₁₃, by the means of about 16 searches of each. Without them, it's that of one molecule in the continuum, at 55.34 mol/L.", "protons": "With outer waters, the proton's chemical potential is calculated, as the step from (H₂O)₁₂ to H⁺(H₂O)₁₂. Without them it isn't calculated: its hydration free energy is −1112.5 kJ/mol, which Tissandier and colleagues derived from measurements (as given by Kelly, Cramer and Truhlar, J. Phys. Chem. B 111, 408).", "properties": "Charges, spins and Wiberg's bond orders are of ωB97M-V's orbitals in SMD, in intrinsic atomic orbitals that are built on the free atoms' Hartree–Fock orbitals. The frontier levels are that calculation's too, where the lowest empty one is often a diffuse state, and the dipole is about the centre of mass.", "tests": "Of 464 species that were searched again with twice the starts, 13 came out over 14 kJ/mol lower with outer waters, which is 2.5 powers of ten in a constant, and 13 as much higher. The largest fall was 25 kJ/mol. Of 925 searches of outer waters on ions that had several, 1 ended over 25 kJ/mol above their middle one, or the lower of two. Such a stray is left out, but wouldn't be noticed in a complex with a ligand, which nearly always has only one. In 189 reactions with no outer waters, ωB97M-V/def2-QZVPPD was 2.9 kJ/mol from the main method on average (4.2% of their free energies' mean size). In 189 reactions with no outer waters, ωB97M-V by Psi4 was 0.9 kJ/mol from the main method on average (1.3% of their free energies' mean size).", "runs": "The runs below include those on rival forms, whose warnings needn't apply to the forms that are used."}, "results": [{"model": "with 12 outer waters", "equation": "[Cd(C₃H₃O₄)(H₂O)₅]⁺ + H₂O ⇌ [Cd(C₃H₂O₄)(H₂O)₆] + H⁺", "known_error": "Against 183 pKa values of complexes and oxoacids that were measured, or follow from measured constants, ωB97M-V's values with 12 outer waters were 1.6 powers of ten off on average (26% of their mean size), with a mean error of −0.3. The other methods' average misses were: PBE0-D3(BJ) 2.2, r²SCAN-D4 2.6, CCSD(T) 2.1 (on 81). Between like-charged cases that differ only in the ion or the ligand, the 1548 changes were off by 55% of their measured mean size, and 90% of the 1221 of a power of ten or more had the right sign. Within one oxidation state, the 563 changes were off by 80% of their measured mean size, and 85% of the 362 of a power of ten or more had the right sign. The check of ωB97M-V, whose marks were 2 powers of ten, 50% and 85%, was missed. For the 50 with this case's charges, the mean error was −0.1, with a standard deviation of 2.5. For the 7 with this ion, the mean error was −0.4, with a standard deviation of 1.8. Too few have this ligand to give an error for those.", "scatter": "Independent searches of one solute's outer waters scatter by about 6 kJ/mol, which here is a standard deviation of about 1.4 in the value.", "pKa": {"ωB97M-V": 4.8, "PBE0-D3(BJ)": 6.0, "r²SCAN-D4": 3.6}, "agreement": "The 3 methods agree in sign, and span 2.4, or 50% of ωB97M-V's value. They share the structures and the model of the water, whose errors aren't in that spread."}, {"model": "with no outer waters", "equation": "[Cd(C₃H₃O₄)(H₂O)₅]⁺ + H₂O ⇌ [Cd(C₃H₂O₄)(H₂O)₆] + H⁺", "known_error": "Against 184 pKa values of complexes and oxoacids that were measured, or follow from measured constants, ωB97M-V's values with no outer waters were 3.7 powers of ten off on average (61% of their mean size), with a mean error of −1.6. The other methods' average misses were: PBE0-D3(BJ) 3.7, r²SCAN-D4 3.6, LC-ωPBE-D3(BJ) 3.8, CCSD(T) 4.3 (on 98). Between like-charged cases that differ only in the ion or the ligand, the 1583 changes were off by 91% of their measured mean size, and 87% of the 1256 of a power of ten or more had the right sign. Within one oxidation state, the 564 changes were off by 118% of their measured mean size, and 85% of the 363 of a power of ten or more had the right sign. The check of ωB97M-V, whose marks were 2 powers of ten, 50% and 85%, was missed. For the 50 with this case's charges, the mean error was −2.6, with a standard deviation of 3.1. For the 7 with this ion, the mean error was +0.0, with a standard deviation of 1.5. Too few have this ligand to give an error for those.", "pKa": {"ωB97M-V": 5.8, "PBE0-D3(BJ)": 9.7, "r²SCAN-D4": 6.9, "LC-ωPBE-D3(BJ)": 10.4}, "agreement": "The 4 methods agree in sign, and span 4.6, or 79% of ωB97M-V's value. They share the structures and the model of the water, whose errors aren't in that spread.", "in_another_continuum": {"ωB97M-V in C-PCM": 5.7}}], "free_energy's_parts_kJ_per_mol": {"ωB97M-V energy in a vacuum": 998.3, "ωB97M-V SMD solvation": 160.2, "the protons' cited hydration": -1112.5, "B3LYP-D4 nuclear motion, with spin and symmetry": -12.6, "total with no outer waters": 33.3, "ωB97M-V change to the model with outer waters": -5.8, "total with 12 outer waters": 27.5}, "species": [{"species": "[Cd(C₃H₃O₄)(H₂O)₅]⁺", "spin": "singlet", "coordination_number": 6, "shape": "octahedral", "opposite_each_other": ["H₂O and H₂O", "H₂O and H₂O", "H₂O and carboxyl O of C₃H₃O₄"], "bonds_to_the_centre": [{"donor": "carboxyl O of C₃H₃O₄", "B3LYP-D4_lengths_Å": [2.278], "ωB97M-V_bond_orders": [0.13]}, {"donor": "H₂O", "B3LYP-D4_lengths_Å": [2.338, 2.344, 2.345, 2.354, 2.362], "ωB97M-V_bond_orders": [0.11, 0.1, 0.1, 0.1, 0.1]}], "ωB97M-V_charges_e": {"Cd": 1.59, "C₃H₃O₄": -0.82, "H₂O, on average": 0.05}, "the_ligands'_movable_protons_are_on": {"carboxyl O": 1}, "most_positive_proton": {"on": "O", "ωB97M-V_charge_e": 0.432, "B3LYP-D4_bond_length_Å": 0.972}, "ωB97M-V_levels_eV": {"highest filled": -10.371, "lowest empty": 0.309}, "ωB97M-V_dipole_D": 25.15, "ωB97M-V_SMD_solvation_energy_kJ_per_mol": -433.1, "B3LYP-D4_zero_point_energy_kJ_per_mol": 487.5, "symmetry_number": 4, "searched": {"relaxations by the learned potential": 220, "constitutions ranked by DFT": 32, "forms that DFT began to relax": 9}, "other_forms": [{"form": "[Cd(C₃H₃O₄)(H₂O)₆]⁺", "spin": "singlet", "shape": "pentagonal bipyramidal", "donors": {"carboxyl O of C₃H₃O₄": 1, "H₂O": 6}, "the_ligands'_movable_protons_are_on": {"carboxyl O": 1}, "free_energy_above_it_with_no_outer_waters_kJ_per_mol": {"ωB97M-V": 16.8, "PBE0-D3(BJ)": 26.7, "r²SCAN-D4": 18.4, "LC-ωPBE-D3(BJ)": 27.7}}, {"form": "[Cd(C₃H₃O₄)(H₂O)₄]⁺", "spin": "singlet", "shape": "octahedral", "donors": {"carboxyl O of C₃H₃O₄": 2, "H₂O": 4}, "the_ligands'_movable_protons_are_on": {"carboxyl O": 1}, "free_energy_above_it_with_no_outer_waters_kJ_per_mol": {"ωB97M-V": 6.6, "PBE0-D3(BJ)": 14.7, "r²SCAN-D4": 14.5, "LC-ωPBE-D3(BJ)": 9.4}}], "B3LYP-D4_harmonic_wavenumbers_cm⁻¹": "44i 11i 26 34 42 56 61 63 77 77 80 87 87 90 92 109 126 129 194 213 244 267 276 296 317 381 391 394 400 421 440 466 482 492 500 504 518 541 664 674 744 874 913 946 969 973 1209 1280 1304 1343 1444 1474 1573 1574 1576 1577 1579 1599 1749 2873 3065 3125 3275 3750 3750 3750 3751 3798 3825 3826 3826 3827", "B3LYP-D4_atoms_Å": "Cd 0.000 0.000 0.000; O -2.808 0.693 5.103; C -3.729 1.176 4.288; O -4.834 1.493 4.703; C -3.358 1.342 2.824; C -2.030 0.770 2.338; O -1.835 0.790 1.093; O -1.205 0.331 3.193; H -3.345 2.427 2.618; H -4.176 0.935 2.211; O 1.060 -0.471 2.030; O 1.720 -0.931 -1.292; O -0.986 0.676 -2.017; O -1.025 -2.125 -0.120; O 1.093 2.085 0.022; H -1.991 0.470 4.542; H 0.294 -0.249 2.623; H 1.218 -1.422 2.141; H 2.110 -1.715 -0.871; H 2.461 -0.310 -1.398; H -1.940 0.829 -1.920; H -0.908 -0.002 -2.709; H -0.393 -2.836 -0.316; H -1.424 -2.371 0.731; H 1.969 2.035 0.439; H 1.257 2.436 -0.869", "forms_compared_with_outer_waters": {"about": "Each is from its own search, and as DFT left it. Their free energies are by ωB97M-V and the learned potential's vibrations, and are unsure by about 10 kJ/mol. ", "forms": [{"form": "[Cd(C₃H₃O₄)(H₂O)₅]⁺", "spin": "singlet", "shape": "octahedral", "donors": {"carboxyl O of C₃H₃O₄": 1, "H₂O": 5}, "the_ligands'_movable_protons_are_on": {"carboxyl O": 1}, "free_energy_kJ_per_mol": 0}, {"form": "[Cd(C₃H₃O₄)(H₂O)₆]⁺", "spin": "singlet", "shape": "pentagonal bipyramidal", "donors": {"carboxyl O of C₃H₃O₄": 1, "H₂O": 6}, "the_ligands'_movable_protons_are_on": {"carboxyl O": 1}, "free_energy_kJ_per_mol": 5}]}, "its_clusters_with_outer_waters": [{"hydrogen_bonds_given_to_the_outer_waters": 9, "hydrogen_bonds_taken_from_them": 6, "ωB97M-V_charge_on_them_e": 0.3, "B3LYP-D4_bonds_to_the_centre_Å": {"carboxyl O of C₃H₃O₄": [2.316], "H₂O": [2.314, 2.349, 2.352, 2.356, 2.385]}, "ωB97M-V_chemical_potential_less_that_with_no_outer_waters_kJ_per_mol": -11.4}], "the_first_cluster's_B3LYP-D4_atoms_Å": "Cd 0.000 0.000 0.000; O -2.010 2.117 5.120; C -2.905 2.650 4.308; O -3.905 3.196 4.754; C -2.632 2.574 2.818; C -1.526 1.639 2.343; O -1.498 1.365 1.122; O -0.689 1.207 3.203; H -2.357 3.594 2.493; H -3.570 2.338 2.299; O 1.423 0.078 1.912; O 1.489 -1.454 -1.096; O -1.455 0.067 -1.798; O -1.088 -1.932 0.774; O 1.142 1.895 -0.810; H -1.290 1.683 4.535; H 0.784 0.511 2.529; H 1.585 -0.822 2.289; H 1.521 -2.288 -0.567; H 2.406 -1.082 -1.135; H -1.799 0.983 -1.971; H -0.939 -0.208 -2.589; H -0.449 -2.664 0.634; H -1.174 -1.864 1.758; H 1.961 1.971 -0.267; H 1.471 1.709 -1.732; O -0.595 4.005 -0.712; H 0.103 3.305 -0.735; H -0.220 4.754 -1.199; O -2.919 -2.202 5.363; H -2.658 -2.931 5.947; H -2.968 -1.407 5.950; O -3.081 0.090 6.880; H -2.689 0.822 6.364; H -2.561 0.058 7.698; O 1.169 -3.574 0.565; H 1.341 -4.522 0.468; H 1.409 -3.330 1.491; O -1.033 -1.620 3.491; H -0.946 -0.647 3.529; H -1.715 -1.862 4.170; O -2.467 2.560 -2.086; H -2.511 2.877 -3.001; H -1.821 3.161 -1.634; O 2.224 1.213 -3.196; H 1.619 0.502 -3.501; H 2.933 0.732 -2.717; O 0.430 -0.904 -3.555; H 0.826 -1.340 -2.764; H 0.355 -1.587 -4.239; O 3.858 -0.138 -1.341; H 4.727 -0.565 -1.370; H 3.869 0.467 -0.561; O 1.500 -2.435 3.007; H 2.046 -2.666 3.772; H 0.585 -2.269 3.351; O 3.366 1.538 0.760; H 3.900 2.127 1.313; H 2.779 1.022 1.365; O -5.719 4.434 2.996; H -5.096 4.007 3.624; H -6.322 4.945 3.556"}, {"species": "[Cd(C₃H₂O₄)(H₂O)₆]", "spin": "singlet", "coordination_number": 7, "shape": "distorted capped trigonal prismatic", "opposite_each_other": ["H₂O and carboxyl O of C₃H₂O₄"], "bonds_to_the_centre": [{"donor": "carboxyl O of C₃H₂O₄", "B3LYP-D4_lengths_Å": [2.277], "ωB97M-V_bond_orders": [0.13]}, {"donor": "H₂O", "B3LYP-D4_lengths_Å": [2.345, 2.407, 2.409, 2.415, 2.422, 2.605], "ωB97M-V_bond_orders": [0.11, 0.09, 0.1, 0.08, 0.09, 0.06]}], "ωB97M-V_charges_e": {"Cd": 1.59, "C₃H₂O₄": -1.66, "H₂O, on average": 0.01}, "most_positive_proton": {"on": "O", "ωB97M-V_charge_e": 0.43, "B3LYP-D4_bond_length_Å": 0.971}, "ωB97M-V_levels_eV": {"highest filled": -9.69, "lowest empty": 0.418}, "ωB97M-V_dipole_D": 27.72, "ωB97M-V_SMD_solvation_energy_kJ_per_mol": -303.7, "B3LYP-D4_zero_point_energy_kJ_per_mol": 524.8, "symmetry_number": 0.5, "searched": {"relaxations by the learned potential": 660, "constitutions ranked by DFT": 83, "forms that DFT began to relax": 14}, "other_forms": [{"form": "[Cd(C₃H₂O₄)(H₂O)₅]", "spin": "singlet", "shape": "octahedral", "donors": {"carboxyl O of C₃H₂O₄": 1, "H₂O": 5}, "free_energy_above_it_with_no_outer_waters_kJ_per_mol": {"ωB97M-V": -8.3, "PBE0-D3(BJ)": -13.0, "r²SCAN-D4": -5.0, "LC-ωPBE-D3(BJ)": -16.4}}, {"form": "[Cd(C₃H₂O₄)(H₂O)₃]", "spin": "singlet", "shape": "trigonal bipyramidal", "donors": {"carboxyl O of C₃H₂O₄": 2, "H₂O": 3}, "free_energy_above_it_with_no_outer_waters_kJ_per_mol": {"ωB97M-V": -15.4, "PBE0-D3(BJ)": -20.6, "r²SCAN-D4": -3.7, "LC-ωPBE-D3(BJ)": -31.5}}], "B3LYP-D4_harmonic_wavenumbers_cm⁻¹": "16 25 39 56 65 76 80 84 89 95 100 105 124 128 134 148 163 180 182 195 224 237 240 249 251 265 284 317 359 380 402 410 419 442 449 465 468 498 516 563 580 582 627 698 757 810 878 922 925 969 991 1173 1269 1352 1408 1458 1552 1566 1566 1573 1575 1596 1599 1618 3069 3129 3133 3307 3434 3690 3750 3758 3804 3813 3815 3818 3826 3838", "B3LYP-D4_atoms_Å": "Cd 0.000 0.000 0.000; O -1.551 -0.225 1.651; C -2.558 0.555 1.719; O -3.286 0.853 0.736; C -2.844 1.190 3.066; C -1.961 2.420 3.361; O -2.252 3.091 4.375; O -0.986 2.683 2.584; H -3.896 1.501 3.137; H -2.649 0.462 3.869; O 0.230 -1.915 -1.439; O -0.457 2.378 -0.051; O 1.205 -1.616 1.329; O 1.943 0.686 -1.121; O -1.948 0.055 -1.416; O 1.178 1.047 2.075; H -0.137 -1.733 -2.319; H 1.150 -2.180 -1.598; H -0.761 2.558 0.877; H -1.227 2.555 -0.612; H 1.988 -1.975 0.882; H 1.548 -0.965 1.969; H 1.911 1.637 -1.320; H 2.033 0.249 -1.983; H -2.577 0.372 -0.704; H -1.904 0.773 -2.067; H 0.438 1.619 2.389; H 1.889 1.659 1.835", "forms_compared_with_outer_waters": {"about": "Each is from its own search, and as DFT left it. Their free energies are by ωB97M-V and the learned potential's vibrations, and are unsure by about 10 kJ/mol. ", "forms": [{"form": "[Cd(C₃H₂O₄)(H₂O)₆]", "spin": "singlet", "shape": "capped trigonal prismatic", "donors": {"carboxyl O of C₃H₂O₄": 1, "H₂O": 6}, "free_energy_kJ_per_mol": 0}, {"form": "[Cd(C₃H₂O₄)(H₂O)₅]", "spin": "singlet", "shape": "octahedral", "donors": {"carboxyl O of C₃H₂O₄": 1, "H₂O": 5}, "free_energy_kJ_per_mol": 3}]}, "its_clusters_with_outer_waters": [{"hydrogen_bonds_given_to_the_outer_waters": 8, "hydrogen_bonds_taken_from_them": 8, "ωB97M-V_charge_on_them_e": -0.09, "B3LYP-D4_bonds_to_the_centre_Å": {"carboxyl O of C₃H₂O₄": [2.409], "H₂O": [2.35, 2.388, 2.399, 2.432, 2.447, 2.518]}, "ωB97M-V_chemical_potential_less_that_with_no_outer_waters_kJ_per_mol": -15.2}], "the_first_cluster's_B3LYP-D4_atoms_Å": "Cd 0.000 0.000 0.000; O -1.460 -0.407 1.873; C -2.578 0.168 2.035; O -3.454 0.248 1.127; C -2.859 0.819 3.374; C -2.162 2.176 3.552; O -2.529 2.870 4.528; O -1.250 2.509 2.729; H -3.938 0.963 3.520; H -2.489 0.171 4.184; O 0.519 -1.141 -2.101; O -0.759 2.264 0.018; O 0.794 -2.069 0.783; O 2.052 0.894 -0.862; O -2.153 -0.237 -1.107; O 1.060 1.049 2.029; H -0.209 -1.773 -2.302; H 1.314 -1.690 -1.935; H -1.085 2.403 0.938; H -1.526 2.401 -0.591; H 1.448 -2.407 0.129; H 1.314 -1.932 1.599; H 1.988 1.890 -0.860; H 2.099 0.635 -1.796; H -2.745 -0.139 -0.305; H -2.333 0.576 -1.621; H 0.251 1.412 2.448; H 1.651 1.831 1.924; O 3.959 -0.659 0.447; H 3.544 -0.847 1.317; H 3.360 0.005 0.038; O -1.202 5.138 5.242; H -1.708 4.318 5.006; H -0.554 5.196 4.508; O -2.862 2.434 -1.706; H -3.614 2.564 -1.072; H -2.901 3.171 -2.334; O -4.661 2.548 0.333; H -4.316 1.709 0.729; H -5.595 2.374 0.143; O 2.483 3.420 1.942; H 1.780 3.970 2.376; H 3.309 3.594 2.418; O 0.294 4.700 2.887; H 0.000 5.313 2.196; H -0.329 3.921 2.828; O 2.465 -1.071 2.844; H 2.959 -1.002 3.674; H 1.993 -0.207 2.715; O -0.243 -1.602 4.048; H 0.700 -1.586 3.809; H -0.678 -1.147 3.290; O 1.603 3.521 -0.665; H 0.686 3.250 -0.427; H 2.044 3.630 0.207; O -1.814 -2.613 -2.370; H -2.226 -2.636 -3.247; H -2.138 -1.779 -1.951; O 2.739 -2.533 -1.114; H 3.344 -1.947 -0.589; H 3.219 -3.357 -1.283; O -2.899 7.290 5.137; H -2.753 7.782 5.959; H -2.279 6.519 5.191"}], "run_times": ["a search by a learned potential (OrbMol-v2, with a cheap continuum), with single points and forces by B3LYP-D4 in C-PCM water in PySCF, 3 runs (22 to 29 atoms): 655 to 780 s each on 16 vCPUs (AMD EPYC, Intel Xeon).", "relaxation of the likeliest forms by B3LYP-D4 in C-PCM water, in PySCF, 2 runs (28 to 29 atoms): 708 to 1,581 s each on 16 vCPUs (AMD EPYC).", "a search by a learned potential (OrbMol-v2, with a cheap continuum), with single points by B3LYP-D4 in C-PCM water in PySCF (3 atoms): 18 s on 8 vCPUs (AMD EPYC).", "relaxation of the likeliest forms by B3LYP-D4 in C-PCM water, in PySCF (3 atoms): 17 s on 4 vCPUs (AMD EPYC).", "vibrations by B3LYP-D4 in C-PCM water, in PySCF (3 atoms): 5 s on 4 vCPUs (AMD EPYC).", "def2-TZVPD single points in PySCF, in four functionals in SMD water, and in ωB97M-V also in C-PCM and a vacuum, 7 runs (3 to 25 atoms): 11 to 1,053 s each on 4 vCPUs (AMD EPYC, Intel Xeon).", "def2-TZVPD single points in PySCF, in four functionals in SMD water, and in ωB97M-V also in C-PCM and a vacuum, 3 runs (26 to 29 atoms): 671 to 907 s each on 8 vCPUs (AMD EPYC, Intel Xeon).", "vibrations by B3LYP-D4 in C-PCM water, in PySCF, 6 runs (19 to 29 atoms): 369 to 1,375 s each on 16 vCPUs (AMD EPYC, Intel Xeon).", "a search of outer waters by a learned potential (OrbMol-v2, with a cheap continuum), 4 runs (61 to 65 atoms): 1,256 to 1,688 s each on 32 vCPUs (AMD EPYC).", "relaxation with outer waters by B3LYP-D4 in C-PCM water, in PySCF, 4 runs (61 to 65 atoms): 841 to 1,045 s each on 32 vCPUs (AMD EPYC, Intel Xeon).", "def2-TZVPD single points in PySCF, in three functionals in SMD water, 4 runs (61 to 65 atoms): 922 to 1,248 s each on 32 vCPUs (AMD EPYC, Intel Xeon).", "vibrations with outer waters by B3LYP-D4 in C-PCM water, in PySCF, 7 runs (62 to 64 atoms): 2,460 to 3,902 s each on 32 vCPUs (AMD EPYC, Intel Xeon).", "a search by a learned potential (OrbMol-v2, with a cheap continuum), with single points by B3LYP-D4 in C-PCM water in PySCF (25 atoms): 414 s on 16 vCPUs (AMD EPYC).", "relaxation of the likeliest forms by B3LYP-D4 in C-PCM water, in PySCF, 2 runs (19 to 25 atoms): 216 to 1,202 s each on 8 vCPUs (AMD EPYC, Intel Xeon)."]}